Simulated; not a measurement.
{"formula": "Pt2AgGe4", "space_group": "C2/m", "property": "Bader charges", "method": {"name": "r²SCAN, with Bader's analysis of the density", "program": "our DFT code", "known_error": "In our tests on over 100 crystals, our DFT code's and VASP's mean charges of an element differed by 0.01 e in the median, and by about 0.3 e at most, in perchlorates, where our DFT code's match a calculation with all the electrons."}, "notes": ["Sites are numbered by element in the order of the structure's list, and are given only where an element's atoms differ by 0.05 e or more.", "A Bader charge is not an oxidation state: in a salt it's usually smaller, and in an alloy it also counts how the atoms share the space.", "Our own script averages the atoms' charges, and gives any maximum of the density on a bond between two like atoms of a non-metal or metalloid to those atoms.", "Electrons between the atoms, as in an electride, count as an atom's unless the density has a maximum there.", "The values leave out spin–orbit coupling."], "values": {"mean_charges_e": {"Pt": -0.99, "Ag": 0.05, "Ge": 0.48}, "charges_of_unlike_sites_e": {"Ge1": 0.61, "Ge2": 0.35}, "mean_basin_volumes_Å3": {"Pt": 21.3, "Ag": 20.1, "Ge": 16.9}}, "structure": {"cell": {"a": 7.134, "b": 4.108, "c": 9.208, "beta": 105.24}, "sites": [["Pt", "4i", 0.1014, 0, 0.3073], ["Ag", "2a", 0, 0, 0], ["Ge", "4i", 0.1993, 0, 0.5979], ["Ge", "4i", 0.3919, 0, 0.181]], "relaxed_in": "r²SCAN", "starting_structure": "a calculated one from the Alexandria database"}, "ground_state": {"method": "r²SCAN", "program": "our DFT code", "energy_above_hull_meV_per_atom": 105, "magnetic_order": "none"}, "notes_on_the_results": {"notes": ["The remaining notes are on the crystal's structure and ground state.", "The crystal's structure is within 0.1 Å of space group R-3m."]}, "run_times": {"this_property": ["Our DFT code, r²SCAN single point with Bader charges (7 atoms, 720 k-points): 18 s on 16 vCPUs (Intel Xeon)."]}}